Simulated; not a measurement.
{"material": "amorphous Si₈₉B₆Al₅ oxynitride with 45% N", "nominal_atomic_percent": {"Al": 1.93, "B": 2.32, "N": 27.61, "O": 33.75, "Si": 34.39}, "how_its_cells_were_made": "The learned potential PET-MAD-S 1.6 cooled 6 melts of about 100 atoms (starting temperature 4200 to 4500 K) at 110 to 120 K/ps, with its pressure corrected to DFT's, to 45% of their starting temperature, and then to 300 K in a few ps. VASP, in r²SCAN+rVV10 without spin, then relaxed each glass's atoms and volume at 0 K. Springs kept the hot anions from pairing. So fast a quench leaves more disorder than a real glass has, and the composition may really crystallise or unmix.", "cell": "Number 3 of 5. One cell's values scatter about the glass's.", "atoms_in_the_cell": {"Al": 2, "B": 3, "N": 27, "O": 33, "Si": 33}, "structure": {"method": "A learned potential's quench, last relaxed in r²SCAN+rVV10 by our DFT code.", "cubic_cell_side_angstrom": 10.994, "positions_angstrom": {"Al": [[2.54, 0.04, 6.82], [8.85, 8.28, 8.45]], "B": [[9.61, 8.82, 2.92], [4.63, 4.5, 10.4], [0.35, 8.67, 9.55]], "N": [[8.34, 2.69, 6.53], [5.25, 2.3, 1.52], [6.86, 1.55, 10.23], [10.66, 7.96, 2.51], [4.29, 1.28, 10.16], [9.6, 1.99, 9.28], [1.92, 6.69, 3.77], [10.26, 6.76, 4.91], [1.71, 8.12, 9.27], [8.72, 10.9, 0.03], [2.25, 8.98, 1.98], [10.97, 8.84, 10.92], [4.43, 4.81, 8.97], [5.87, 9.05, 6.48], [4.97, 4.61, 3.26], [2.58, 0.71, 0.74], [0.94, 4.37, 5.29], [2.41, 10.94, 8.7], [6.05, 4.11, 10.5], [3.96, 10.89, 5.6], [0.12, 2.6, 7.44], [0.27, 10.55, 1.72], [2.08, 1.61, 5.83], [0.45, 6.39, 7.42], [8.21, 2.51, 1.08], [9.43, 5.09, 6.91], [6.76, 0.65, 5.34]], "O": [[10.43, 9.09, 8.66], [9.01, 1.6, 4.0], [4.45, 4.63, 6.14], [9.0, 9.38, 1.79], [5.92, 9.43, 4.09], [4.42, 8.9, 8.88], [6.52, 9.2, 1.38], [2.34, 0.44, 3.41], [8.87, 8.32, 6.74], [0.11, 5.23, 2.92], [9.25, 6.72, 9.18], [1.44, 2.28, 9.85], [4.29, 2.12, 4.03], [6.92, 4.78, 5.35], [7.1, 4.76, 7.94], [9.37, 0.54, 6.55], [4.64, 10.76, 1.94], [4.46, 8.14, 2.79], [10.81, 4.5, 9.38], [3.3, 6.37, 1.63], [3.07, 6.48, 7.35], [2.48, 4.05, 2.77], [5.65, 2.57, 8.12], [9.23, 9.12, 4.16], [7.54, 7.4, 4.75], [7.2, 8.75, 8.91], [7.36, 0.4, 2.4], [3.79, 4.35, 0.47], [5.12, 6.8, 4.96], [2.4, 3.82, 7.48], [6.92, 2.84, 3.43], [5.83, 10.94, 8.24], [2.34, 8.95, 7.06]], "Si": [[5.34, 2.91, 3.12], [5.62, 10.55, 5.57], [1.77, 7.39, 7.68], [10.8, 5.57, 6.03], [0.19, 6.76, 3.51], [0.69, 8.78, 1.46], [6.55, 2.77, 0.43], [7.7, 10.29, 1.32], [5.64, 1.28, 9.1], [3.21, 1.1, 4.65], [2.56, 1.07, 10.0], [5.96, 4.04, 8.77], [8.02, 1.88, 2.73], [9.01, 7.89, 5.26], [3.56, 4.94, 7.5], [10.11, 10.17, 0.57], [5.35, 9.43, 2.51], [4.28, 1.03, 0.89], [1.41, 3.05, 6.41], [7.92, 4.32, 6.58], [0.12, 2.91, 9.12], [1.49, 4.87, 3.73], [10.15, 5.67, 8.4], [5.89, 9.3, 8.18], [6.12, 8.05, 5.16], [2.85, 9.29, 8.7], [1.93, 10.8, 2.01], [5.39, 5.19, 4.91], [9.56, 1.9, 7.45], [8.52, 1.56, 10.55], [8.24, 1.28, 5.5], [3.71, 4.86, 2.02], [2.96, 7.57, 2.66]]}}, "density": {"method": "The volume that VASP's r²SCAN+rVV10 gave after the learned potential's quench.", "known_error": "It was 4% from the measured density (root mean square) in 45 oxide glasses and dense films.", "g_per_cm3": 2.4}, "thermal_conductivity": {"method": "Calculated by the harmonic theory of Allen and Feldman, in r²SCAN+rVV10 without spin, by our plane-wave PAW DFT code. That relaxed the cell's atoms again at its volume, to 0.003 eV/Å, and found its force constants by perturbation theory, at 500 eV and Γ. They were interpolated to 4×4×4 wavevectors, with the long-ranged forces of the Born charges. A mode's diffusivity sums its couplings to the others by the heat flux, and we gave that sum's delta function a Gaussian's standard deviation of 1.8 meV, which is four spacings of the lower half of the modes. The modes have Bose–Einstein statistics, and the structure is frozen at every temperature. Anharmonicity, the long free paths of sound waves, any electrons' heat and a film's interfaces are left out.", "known_error": "It usually reads low, and it failed its check on films. For about 55 bulk oxide glasses at room temperature, it gave a median 0.8 of the measured value, and 0.65 to 1.1 for eight in ten. About a quarter of those were measured as diffusivities, which we multiplied by our own heat capacities. For 19 oxide and nitride films the median was 0.8 too, but that range was 0.5 to 1.6, and it predicted the changes between one laboratory's films no better than assuming none. In–Zn and In–Ga–Zn oxides read 0.45 to 0.75, and no oxide of Hf or Zr could be checked. Other temperatures are nearly unchecked, and the cold values can be much lower still, as Si₃N₄'s was at 100 K.", "at_300_k_w_per_m_k": 0.983, "along_x_y_and_z_at_300_k_w_per_m_k": [1.12, 0.861, 0.968], "by_temperature_w_per_m_k": {"100 K": 0.41, "150 K": 0.619, "200 K": 0.776, "250 K": 0.893, "300 K": 0.983, "400 K": 1.11, "500 K": 1.18, "600 K": 1.23}}, "dielectric_response": {"method": "Perturbation theory in r²SCAN+rVV10 by our DFT code, on a shifted 2×2×2 mesh, with the ions' part from the harmonic modes at Γ. One soft mode can dominate that part in a cell.", "known_error": "These weren't themselves checked against measurements. In 356 oxide cells both constants were a median 2% above those of a method in VASP, whose static constant erred by about 25% against measured oxides. That one was 1.6 to 1.8 times too high for five of nine films with much La or Zr, and only 0.4 to 0.6 of the four highest measured constants, those of Nb₂O₅, SrTa₂O₆, LaLuO₃ and a bismuth borate.", "electronic_dielectric_constant": 2.77, "static_dielectric_constant": 5.18, "mean_born_charges_e": {"Al": 2.69, "B": 2.09, "N": -2.09, "O": -1.75, "Si": 3.11}}, "notes_on_the_results": {"remarks": ["One melt gave no relaxation. The relaxation stalled."]}, "run_times": ["r²SCAN+rVV10 relaxation, perturbation theory with a field and Allen–Feldman sums in our DFT code (98 atoms): 371 s on 16 vCPUs (AMD EPYC)."]}